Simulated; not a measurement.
{"formula": "Rh3B2", "space_group": "Fdd2", "property": "optical response and colour of a metal", "method": {"name": "r²SCAN", "program": "dft", "known_error": "In our tests on 21 metals, its reflectance near 633 nm missed the measured one by 4 percentage points in the median, but by 19 to 28 in copper, TiN and AuAl₂, and in an earlier test by 38 in VN."}, "notes": ["The spectrum is that of independent particles, without local fields or spin–orbit coupling. The free electrons' damping isn't calculated, but taken as 0.1 eV. The transitions between bands are smeared by 0.1 eV, and their lifetimes, which would smooth peaks and dips, are left out.", "A reflectance is a flat surface's at normal incidence, and the colour is that of its mirror reflection in daylight. They and ε are means over polarisations. The film is free-standing and has that mean ε, and the sunlight is AM1.5G. The sphere is far smaller than the wavelength, and a value for a range is a mean over photon energy.", "The lowest plasmon is taken as the first energy at which ε₁ rises through zero with an ε₂ under 2, or under 5 if that zero is sharp."], "values": {"unscreened_plasma_energy_of_free_electrons_eV": 4.95, "least_unscreened_plasma_energy_over_polarisations_eV": 4.21, "polarisation_of_plasmon_and_onset": "along b", "lowest_plasmon_eV": null, "interband_onset_eV": null, "reflectance_percent": {"450 nm": 47, "550 nm": 50, "633 nm": 55, "650 nm": 56}, "permittivity_at_633_nm": {"ε1": -3.2, "ε2": 17}, "interband_ε2": {"0.5 eV": 69, "0.75 eV": 40, "1 eV": 29, "1.25 eV": 25, "1.5 eV": 21, "2 eV": 16, "3 eV": 11, "5 eV": 10}, "plasmonic_quality_−ε1/ε2_at_633_nm": 0.19, "colour_CIELAB": {"L*": 77, "a*": 2, "b*": 4, "C*": 4}, "sunlight_absorbed_by_an_opaque_piece_percent": 40, "daylight_through_a_10_nm_film_percent": 29, "width_of_hyperbolic_range_eV": 0.0, "absorption_of_a_small_sphere_in_water_um2_per_um3": {"400 to 700 nm": 18, "700 to 1350 nm": 5.7}, "mean_interband_ε2_from_800_to_2500_nm": 34}, "structure": {"cell": {"a": 10.187, "b": 12.131, "c": 3.744}, "sites": [["Rh", "8a", 0, 0, 0], ["Rh", "16b", 0.0077, 0.1682, 0.4996], ["B", "16b", 0.0891, 0.3278, 0.5094]], "relaxed_in": "r²SCAN", "starting_structure": "a calculated one from the Alexandria database"}, "ground_state": {"method": "r²SCAN", "program": "dft", "energy_above_hull_meV_per_atom": 46, "magnetic_order": "none"}, "notes_on_the_results": {"notes": ["The free electrons' plasma energy is 4.95 eV (4.2 along a, 5.5 along b and 5.1 along c). The plasmon is given for light polarised along b, where the crystal conducts best. That polarisation's ε₁ first rises through zero at 2.99 eV, but with an ε₂ of 10 that is too damped to count as a plasmon. That polarisation has no plasmon up to 24 eV.", "Up to 8 eV, the mean ε₂ of the transitions between bands has a local peak of 12 at 4.6 eV. For light polarised along b, the ε₂ of the transitions between bands is already over 1 at 0.3 eV, the lowest energy that is looked at, so no onset is given.", "At 633 nm, by axis, ε is −4.9 + 18i along a, −4.9 + 16i along b and 0.30 + 17i along c. Depending on the polarisation, it reflects 58% along a, 57% along b and 51% along c, a contrast of 7 points.", "The absorption of a small sphere of it in water has no strong, clear peak between 0.5 and 5 eV, but rises to 46 μm² per μm³ by 5 eV. The sphere's plasmon needs ε₁ near −3.5 and a small ε₂.", "From 4.68 eV to 6.54 eV, ε₁ is negative for one polarisation and positive for another, and that is the widest of several such stretches. But to count as hyperbolic it has to be larger in size than ε₂ in both, and no such range is 0.05 eV wide. Within that stretch it comes nearest at 5.52 eV, where ε is 1.2 + 8.4i along a, 0.82 + 8.7i along b and −1.5 + 11i along c.", "The remaining notes are on the crystal's structure and ground state.", "The crystal lies 46 meV per atom above another structure of this formula, one from our own calculations in space group P6_3/mmc."]}, "run_times": {"this_property": ["r²SCAN single point with independent-particle optics (10 atoms, 648 k-points, 127 bands, k·p interpolation between the k-points): 2.3 min on 4 vCPUs (AMD EPYC)."]}}